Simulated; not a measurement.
{"formula": "Y2P4O13", "space_group": "C222_1", "property": "dielectric response", "method": {"name": "r²SCAN perturbation theory, at 0 K", "program": "dft", "known_error": "In our tests against measurements, in r²SCAN, electronic permittivities of main-group and closed-shell compounds were typically 4% too high (65 crystals), and static ones under 20 were 4% off (85, mostly measured at room temperature)."}, "notes": ["The indices and the reflectance, at normal incidence, hold well below the gap and above the vibrations, and the polarisability is by Clausius and Mossotti's relation. A single permittivity is a mean over directions, and the single index and the reflectance follow from the mean electronic permittivity. The principal indices are listed lowest first, and the birefringence is their spread.", "Tensors have x along a and y in the plane of a and b, and a Born tensor is that of the atom at its site's listed position, with a row for each direction of the field. An element's sites are numbered in the structure's order.", "The listed frequencies are harmonic, at Γ and transverse, with each degenerate set given once. Stability away from Γ wasn't calculated.", "The static permittivity is for a cell that keeps its shape, so it leaves out any part from a piezoelectric strain.", "The remaining notes are on the crystal's structure and ground state.", "The gap in r²SCAN is typically 20 to 30% too narrow, by our tests."], "caution": "The crystal's structure or ground state is in some doubt; see the notes after the results.", "values": {"static_permittivity": 6.61, "electronic_permittivity": 2.62, "ionic_permittivity": 3.99, "refractive_index": 1.62, "principal_refractive_indices": [1.593, 1.621, 1.645], "birefringence": 0.051, "reflectance_below_the_gap": 0.056, "electronic_polarisability_Å3_per_formula_unit": 22.0, "static_permittivity_tensor": [[6.88, 0, 0], [0, 5.93, 0], [0, 0, 7.03]], "electronic_permittivity_tensor": [[2.54, 0, 0], [0, 2.63, 0], [0, 0, 2.7]], "born_charges_e": [{"site": "Y", "mean": 3.98, "tensor": [[3.77, -0.26, -0.16], [-0.03, 4.14, 0.02], [-0.02, -0.28, 4.02]]}, {"site": "P1", "mean": 3.76, "tensor": [[3.57, 0.24, 0.17], [-0.3, 3.8, 0.53], [0.19, -0.03, 3.9]]}, {"site": "P2", "mean": 3.68, "tensor": [[3.33, -0.27, 0.16], [0.1, 3.61, 0.38], [-0.13, -0.38, 4.09]]}, {"site": "O1", "mean": -1.78, "tensor": [[-3.27, 0, -0.34], [0, -1.04, 0], [-0.28, 0, -1.04]]}, {"site": "O2", "mean": -1.79, "tensor": [[-2.45, 0.17, -0.46], [0.12, -1.04, 0.19], [-0.46, 0.06, -1.88]]}, {"site": "O3", "mean": -1.83, "tensor": [[-2.44, -0.05, -0.46], [-0.05, -0.99, -0.15], [-0.33, -0.07, -2.05]]}, {"site": "O4", "mean": -1.77, "tensor": [[-1.01, 0.12, -0.33], [0.05, -1.77, 0.99], [-0.18, 1.06, -2.53]]}, {"site": "O5", "mean": -1.67, "tensor": [[-1.14, 0.23, 0.31], [0.17, -1.4, -0.56], [0.2, -0.73, -2.46]]}, {"site": "O6", "mean": -1.71, "tensor": [[-1.0, 0.27, 0.06], [0.1, -3.0, -0.36], [0.07, -0.34, -1.13]]}, {"site": "O7", "mean": -1.75, "tensor": [[-0.99, 0.11, -0.02], [-0.02, -2.83, -0.76], [0, -0.67, -1.44]]}], "infrared_active_frequencies_cm-1": [62, 67, 90, 98, 101, 104, 106, 118, 120, 122, 125, 133, 147, 158, 164, 165, 173, 174, 197, 201, 210, 220, 224, 242, 243, 247, 256, 259, 262, 290, 290, 296, 312, 315, 334, 351, 352, 370, 396, 411, 415, 422, 455, 456, 463, 484, 485, 492, 495, 502, 518, 527, 546, 560, 563, 564, 625, 628, 631, 684, 742, 755, 791, 939, 944, 984, 1020, 1021, 1042, 1045, 1048, 1080, 1100, 1124, 1140, 1150, 1166, 1172, 1177, 1210, 1230, 1260, 1310], "permittivity_that_each_adds": [0.0, 0.0, 0.01, 0.0, 0.01, 0.05, 0.1, 0.0, 0.01, 0.14, 0.0, 0.01, 0.0, 0.16, 0.1, 0.05, 0.24, 0.01, 0.02, 0.0, 0.05, 0.01, 0.42, 0.13, 0.07, 0.05, 0.23, 0.58, 0.18, 0.05, 0.1, 0.0, 0.01, 0.01, 0.0, 0.0, 0.0, 0.0, 0.02, 0.0, 0.01, 0.02, 0.04, 0.0, 0.0, 0.07, 0.14, 0.03, 0.07, 0.0, 0.01, 0.0, 0.0, 0.03, 0.0, 0.04, 0.0, 0.03, 0.0, 0.01, 0.0, 0.02, 0.01, 0.09, 0.02, 0.07, 0.01, 0.1, 0.0, 0.01, 0.03, 0.0, 0.04, 0.04, 0.0, 0.0, 0.0, 0.0, 0.04, 0.11, 0.0, 0.02, 0.01], "other_optical_frequencies_cm-1": [89, 113, 119, 130, 156, 187, 200, 216, 241, 255, 291, 334, 357, 385, 408, 470, 517, 541, 559, 632, 686, 803, 984, 1043, 1078, 1166, 1182, 1240], "highest_polar_longitudinal_frequency_cm-1": 1345}, "structure": {"cell": {"a": 7.041, "b": 17.35, "c": 8.588}, "sites": [["Y", "8c", 0.2502, 0.1465, 0.1467], ["P", "8c", 0.2138, 0.4359, 0.2737], ["P", "8c", 0.2407, 0.1594, 0.5008], ["O", "4b", 0, 0.4109, 0.25], ["O", "8c", 0.0789, 0.3518, 0.9032], ["O", "8c", 0.0787, 0.1574, 0.3828], ["O", "8c", 0.2044, 0.0837, 0.6062], ["O", "8c", 0.2092, 0.1162, 0.8962], ["O", "8c", 0.2336, 0.4797, 0.7017], ["O", "8c", 0.244, 0.2278, 0.6067]], "relaxed_in": "r²SCAN", "starting_structure": "a calculated one from the Materials Project"}, "ground_state": {"method": "r²SCAN", "program": "dft", "energy_above_hull_meV_per_atom": 7, "magnetic_order": "none"}, "notes_on_the_results": {"notes": ["Of the 3.99 that the ions add to the mean permittivity, 0.58 comes from the vibration at 259 cm⁻¹ (kinetic energy 55% Y and 37% O) and 0.42 from that at 224 cm⁻¹ (57% O and 36% Y). The lowest vibration that adds 0.1 or more is at 106 cm⁻¹ (65% O, 24% P and 11% Y), and adds 0.10. The polar vibrations' mean frequency, weighted by what each adds and taken over inverse squares, is 229 cm⁻¹. That leaves out those under 106 cm⁻¹, which together add only 0.07.", "The lowest optical vibration's kinetic energy is 41% O, 35% Y and 25% P, and the highest one's 59% O and 41% P.", "The remaining notes are on the crystal's structure and ground state.", "Learned potentials relaxed some other structures of this formula and put them higher, and DFT didn't calculate them, so one may still be lower."]}, "run_times": {"this_property": ["r²SCAN DFPT Γ-point phonons, permittivity and Born charges with their ground state (38 atoms, 24 k-points, further k-points of its own for the field's response): 3.6 min on 16 vCPUs (AMD EPYC)."]}}